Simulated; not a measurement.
{"formula": "MgZr3N", "space_group": "Pm-3m", "property": "optical response and colour of a metal", "method": {"name": "r²SCAN", "program": "dft", "known_error": "In our tests on 21 metals, its reflectance near 633 nm missed the measured one by 4 percentage points in the median, but by 19 to 28 in copper, TiN and AuAl₂, and in an earlier test by 38 in VN."}, "notes": ["The spectrum is that of independent particles, without local fields or spin–orbit coupling. The free electrons' damping isn't calculated, but taken as 0.1 eV. The transitions between bands are smeared by 0.1 eV, and their lifetimes, which would smooth peaks and dips, are left out.", "A reflectance is a flat surface's at normal incidence, and the colour is that of its mirror reflection in daylight. They and ε are means over polarisations. The film is free-standing and has that mean ε, and the sunlight is AM1.5G. The sphere is far smaller than the wavelength, and a value for a range is a mean over photon energy. The dip is the lowest clear local minimum from 390 to 750 nm, and its place is only rough.", "The lowest plasmon is taken as the first energy at which ε₁ rises through zero with an ε₂ under 2, or under 5 if that zero is sharp. The strongest peak of energy loss can lie far higher. Over 8 eV ε₁ often grazes zero, so the plasmon can be many eV wide, and another zero could have counted. Its energy hasn't been tested against measurement."], "structure": {"cell": {"a": 4.518}, "sites": [["Mg", "1a", 0, 0, 0], ["Zr", "3c", 0, 0.5, 0.5], ["N", "1b", 0.5, 0.5, 0.5]], "relaxed_in": "r²SCAN", "starting_structure": "a calculated one, made by putting other elements into a structure from the Materials Project or the Crystallography Open Database and relaxing it with the learned potential PET-OMat"}, "values": {"unscreened_plasma_energy_of_free_electrons_eV": 3.72, "lowest_plasmon_eV": 13.16, "interband_onset_eV": null, "reflectance_percent": {"450 nm": 50, "550 nm": 49, "633 nm": 49, "650 nm": 51}, "permittivity_at_633_nm": {"ε1": 1.6, "ε2": 16}, "dip_in_reflectance": {"wavelength_nm": 590, "reflectance_percent": 45}, "interband_ε2": {"0.5 eV": 22, "0.75 eV": 33, "1 eV": 31, "1.25 eV": 23, "1.5 eV": 21, "2 eV": 16, "3 eV": 15, "5 eV": 5.8}, "colour_CIELAB": {"L*": 76, "a*": -5, "b*": -1, "C*": 5}, "sunlight_absorbed_by_an_opaque_piece_percent": 46, "daylight_through_a_10_nm_film_percent": 24, "absorption_of_a_small_sphere_in_water_um2_per_um3": {"400 to 700 nm": 15, "700 to 1350 nm": 5.5}, "mean_interband_ε2_from_800_to_2500_nm": 27}, "ground_state": {"method": "r²SCAN", "program": "dft", "energy_above_hull_meV_per_atom": 34, "magnetic_order": "none"}, "notes_on_the_results": {"notes": ["The mean ε₁ first rises through zero at 0.58 eV, but with an ε₂ of 33 that is too damped to count as a plasmon. The lowest zero that is sharp, or has little loss, is the plasmon at 13.16 eV.", "Up to 8 eV, the mean ε₂ of the transitions between bands has local peaks of 34 at 0.8 eV, 22 at 2.4 eV and 7.6 at 6.6 eV. It is already over 1 at 0.3 eV, the lowest energy that is looked at, so no onset is given. A clear window, in which it stays under 1 just above the plasmon, is looked for only where the plasmon lies under 5 eV.", "Between 0.5 and 5 eV, a small sphere of it in water absorbs with its most prominent peak at 4.60 eV, where its cross-section for each volume is 81 μm² per μm³ and ε is −1.5 + 5.3i. The sphere's plasmon needs ε₁ near −3.5 and a small ε₂."]}, "run_times": {"this_property": ["r²SCAN single point with independent-particle optics (5 atoms, 686 k-points, 43 empty bands): 2.2 min on 4 vCPUs (AMD EPYC)."]}}